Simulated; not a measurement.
{"what": "The least recoil energy that knocks WCl off a surface, as in sputtering and in the ion step of plasma atomic layer etching", "surface": "bare W(110), then modified (added Cl: 12 in the cell, or 14.2 per nm²)", "kick": "It's given to the group WCl, led by its W, with ligands that it shared with its neighbours, along the outward normal. All its atoms get the same velocity, whereas a real collision usually hits one. Of a recoil of the W alone, only 84% would be the motion of the group as a whole, so its threshold could be quite different.", "series": "Other records change the material, its ending, the modifier, its coverage, the kicked atoms or the angle.", "method": "Born–Oppenheimer molecular dynamics in plane-wave PAW DFT, with r²SCAN in VASP, a cutoff of 400 eV and no dipole correction. It has a shifted 2×2 mesh, Gaussian smearing of 0.2 eV, whose free energy it follows, and the PAW files Cl and W.", "search": "The kicked atoms are given one common velocity, and the rest start still, at 0 K. Velocity Verlet moves them on VASP's forces, with no thermostat and a time step that keeps each move under about 0.1 Å. As bonds stretch, the electrons are solved again from spin-polarised starts, and a lower state is taken. A trial near the threshold then goes back to about where that state became the lower. The energy that it still gains is added to the outward motion of the kicked atoms and their ligands. A trial ends once the leading atom has turned back, or has come clear, with whatever it carries, by 2.5 Å more than the covalent radii's sum and at least 4 Å, or by 0.8 Å less once it's over the whole slab and pulled by under 0.2 eV/Å. One that does neither in 1.6 ps or 700 steps, or that nears the slab's next image, counts as not leaving. One that is clear counts as leaving if it has energy to spare. That is its kinetic energy along the normal, less the binding that remains and the numerical drift of the total energy, of which a hot molecule, or one with atoms that weren't kicked, is charged only its rise's share. The binding comes from the slab and the fragment calculated apart, each neutral and as it stands. Kicks are tried until one that takes it off and one that doesn't lie within 6%. That assumes that a stronger kick never does less, which can fail where the atom runs into others or can take them with it.", "limits": "This is one site and one direction, and counts only the first flight. What leaves is taken to be neutral, and the electrons stay in their lowest state that was found. Their total spin is free to change, which a real flight may be too quick for, and would then cost more. There are no vibrations, which would spread the threshold, and no spin–orbit coupling, which would lower it for a heavy open-shell atom. It isn't the ion energy at which sputtering begins, since an ion passes on only part of its energy, and that has to be turned outwards.", "check_against_measurements": "Three thresholds in r²SCAN were checked against electron-beam damage. A threshold's largest part is the energy to free an atom, which was checked by 24 elements' cohesive energies, without zero-point or spin–orbit terms. In r²SCAN those are a mean of 0.36 eV (6%) off, and the differences between elements 0.51 eV (25%), of which 94% have the right sign. The three thresholds meet the marks that were set beforehand, but those differences miss theirs, of 20%, so a comparison between elemental solids is rough. W's own cohesive energy is 8.06 eV, 9.4% under the measured one (Kittel, 2005). Its bonds to other elements weren't checked.", "slab": "W₆₀Cl₁₂, over 85 Å². The slab was cut from the bulk crystal, with 5 atomic layers. The lowest 2 are held at the bulk's places. The modified layer is the lowest, in r²SCAN+rVV10 in our DFT code, of those that learned potentials proposed after 21,490 trial structures. A plasma leaves a layer that is less ordered, and often thicker. Its lattice is r²SCAN+rVV10's, from our DFT code. Its free atoms were relaxed in r²SCAN in VASP, to a largest force of 0.04 eV/Å.", "threshold_in_r²SCAN": {"no_threshold": "The search was stopped unfinished, for want of computing time. A kick of 11.79 eV took the W off, as WCl₃. The threshold may be much lower."}, "the_kicked_atoms": {"about": "In r²SCAN, before the kick. Bonds are judged by distance, up to 1.25 times the covalent radii's sum, but none is counted between a compound's cations, and only one for an H on a non-metal. Bader's charges scatter by about 0.1 e between like atoms.", "kicked_mass_Da": 219.3, "depth_of_the_W_under_the_highest_atom_Å": 5.81, "bonds_to_the_rest_Å": {"W–W": [2.66, 2.74, 2.76, 2.8, 2.86, 3.14, 3.15, 3.17, 3.18], "W–Cl": [2.61, 2.75], "Cl–W": [2.51, 2.54]}, "bonds_within_the_group_Å": {"W–Cl": [2.57]}, "in_the_way": "Going straight, a kicked W would pass 2.08 Å from Cl 70. They're 2.75 Å apart at rest, and their covalent radii sum to 2.64. So it probably has to squeeze past, and the threshold may not be a measure of its bonds alone.", "Bader_charges_e": {"the_kicked_W": 0.37, "the_whole_group": -0.17, "mean_of_the_atoms_that_hold_it": {"Cl": -0.54, "W": 0.19}}, "the_slab's_moment_μB": 1.32}, "frozen_removal_energy": {"about": "The energy to take the kicked atoms far away with every atom frozen, theirs and the slab's, as single points on the r²SCAN structure. The slab and the free atoms are each neutral, and each the lowest that a few starting spins led to. The other methods start from r²SCAN's electronic states, and only rVV10 has long-range dispersion. Nothing relaxes, so it's more than a desorption energy.", "eV": {"r²SCAN": 9.51, "r²SCAN+rVV10": 10.17, "PBEsol": 10.9, "RPBE": 8.23}, "the_methods": "agree that it costs energy", "spread_eV": 2.68, "spread_%_of_r²SCAN's": 28.2, "moments_in_r²SCAN_μB": {"free WCl": 5, "the slab that is left": 1.5}, "note": "The slab that is left has 1.2 μB in PBEsol and 1.3 μB in RPBE."}, "trials_in_r²SCAN": [{"kick_eV": 11.79, "outcome": "WCl₃ leaves", "after_fs": 1113, "steps_calculated": 270, "highest_rise_of_the_group's_centre_Å": 11.46, "kinetic_energy_along_the_normal_eV": 1.12, "binding_that_remains_eV": 0.47, "spare_eV": 0.63, "drift_of_the_total_energy_%_of_the_kick": 0.4}, {"kick_eV": 12.9, "outcome": "W₂Cl₆ leaves", "after_fs": 698, "steps_calculated": 182, "highest_rise_of_the_group's_centre_Å": 10.04, "kinetic_energy_along_the_normal_eV": 1.45, "binding_that_remains_eV": 0.44, "spare_eV": 0.96, "gained_by_changes_of_spin_state_eV": 0.05, "drift_of_the_total_energy_%_of_the_kick": 0.7}, {"kick_eV": 13.61, "outcome": "W₂Cl₆ leaves", "after_fs": 636, "steps_calculated": 183, "highest_rise_of_the_group's_centre_Å": 10.1, "kinetic_energy_along_the_normal_eV": 1.83, "binding_that_remains_eV": 0.55, "spare_eV": 1.35, "drift_of_the_total_energy_%_of_the_kick": -0.8}], "the_slowest_flight_that_left": {"about": "In r²SCAN, after the kick of 11.79 eV. The rise, the kinetic energy and the pull are along the normal, for the centre of mass of the kicked atoms with any ligands that hung on them, less any that have broken away. Their moment is that within the PAW spheres, which hold only part of it.", "columns": ["fs", "rise_Å", "kinetic_energy_eV", "the_cell's_potential_energy_eV", "pull_back_eV_per_Å", "moment_μB"], "rows": [[16.65, 0.52, 10.11, 1.64, 5.17, 0.01], [35.48, 1.05, 7.68, 3.63, 3.58, 0.08], [56.08, 1.55, 6.41, 4.33, 1.84, 1.6], [78.35, 2.06, 5.34, 5.64, 2.44, 1.79], [101.51, 2.53, 4.2, 6.66, 2.2, 2.36], [129.4, 3.04, 3.24, 7.72, 1.59, 3.03], [160.66, 3.53, 2.58, 8.02, 1.12, 3.17], [196.39, 4.05, 2.15, 8.35, 0.43, 3.35], [232.11, 4.55, 2.24, 7.72, 1.17, 3.24], [269.89, 5.0, 1.26, 7.71, 0.47, 3.26], [320.62, 5.53, 1.21, 8.1, 0.19, 3.33], [374.2, 6.03, 0.79, 7.47, -1.03, 3.01], [426.17, 6.51, 0.92, 8.14, 1.18, 3.27], [488.69, 7.04, 1.13, 8.32, -1.01, 3.19], [537.81, 7.5, 0.71, 8.32, 1.15, 3.2], [607.86, 8.03, 0.48, 8.03, 1.45, 3.13], [692.97, 8.51, 0.47, 7.81, 0.55, 2.98], [777.41, 9.02, 0.61, 8.32, -0.3, 2.88], [853.33, 9.51, 0.5, 8.25, -1.21, 2.83], [925.95, 10.01, 0.45, 7.74, -0.14, 2.83], [994.39, 10.52, 0.71, 8.48, 0.37, 2.7], [1059.64, 11.0, 0.76, 7.88, -1.31, 2.52]], "hardest_pull_eV_per_Å": 5.25, "at_a_rise_of_Å": 0.61, "as_WCl₃_comes_clear": {"angle_from_the_normal_deg": 25, "kinetic_energy_of_its_sideways_motion_eV": 0.25, "kinetic_energy_of_its_rotation_and_vibration_eV": 0.7, "kinetic_energy_of_the_slab_eV": 1.8, "largest_move_of_an_atom_of_the_slab_Å": 2.75}}, "tests_of_the_method": {"The frozen removal energy in r²SCAN on a shifted 4×4 mesh": {"eV": 9.56, "difference_eV": 0.05, "difference_%": 0.5}}, "structure": {"about": "In Å, with atoms counted from 0.", "cell": [[10.485, 0.0, 0.0], [-3.813, 8.088, 0.0], [0.0, 0.0, 28.7]], "symbols": ["W", "W", "W", "W", "W", "W", "W", "W", "W", "W", "W", "W", "W", "W", "W", "W", "W", "W", "W", "W", "W", "W", "W", "W", "W", "W", "W", "W", "W", "W", "W", "W", "W", "W", "W", "W", "W", "W", "W", "W", "W", "W", "W", "W", "W", "W", "W", "W", "W", "W", "W", "W", "W", "W", "W", "W", "W", "W", "W", "W", "Cl", "Cl", "Cl", "Cl", "Cl", "Cl", "Cl", "Cl", "Cl", "Cl", "Cl", "Cl"], "positions": [[-0.477, 4.718, 2.0], [0.0, 7.414, 2.0], [1.43, 0.674, 2.0], [1.906, 3.37, 2.0], [2.383, 6.066, 2.0], [4.289, 2.022, 2.0], [4.766, 4.718, 2.0], [5.242, 7.414, 2.0], [6.672, 0.674, 2.0], [7.149, 3.37, 2.0], [-2.86, 6.066, 2.0], [-0.953, 2.022, 2.0], [0.953, 5.392, 4.235], [5.242, 0.0, 4.235], [2.86, 1.348, 4.235], [3.336, 4.044, 4.235], [3.813, 6.74, 4.235], [5.719, 2.696, 4.235], [6.196, 5.392, 4.235], [0.0, 0.0, 4.235], [8.102, 1.348, 4.235], [-1.906, 4.044, 4.235], [-1.43, 6.74, 4.235], [0.477, 2.696, 4.235], [2.382, 6.066, 6.451], [6.677, 0.67, 6.474], [4.299, 2.028, 6.472], [4.765, 4.73, 6.472], [5.245, 7.413, 6.485], [7.148, 3.372, 6.48], [-2.869, 6.071, 6.479], [1.433, 0.675, 6.455], [-0.956, 2.006, 6.467], [-0.484, 4.703, 6.483], [0.001, 7.409, 6.453], [1.907, 3.37, 6.465], [3.836, 6.742, 8.72], [8.079, 1.375, 8.723], [5.707, 2.701, 8.711], [6.213, 5.36, 8.745], [-0.006, 0.004, 8.726], [-1.878, 4.035, 8.688], [-1.429, 6.733, 8.686], [2.844, 1.308, 8.643], [0.488, 2.684, 8.704], [0.968, 5.416, 8.672], [5.23, -0.005, 8.666], [3.36, 4.048, 8.682], [5.276, 7.469, 10.853], [-0.955, 2.006, 10.956], [2.682, -0.11, 15.241], [-2.869, 5.963, 10.811], [1.459, 0.594, 10.878], [-0.412, 4.809, 10.861], [0.028, 7.403, 10.941], [4.237, 1.998, 10.785], [1.915, 3.276, 10.761], [2.394, 6.136, 10.808], [6.664, 0.656, 10.826], [4.593, 4.678, 11.07], [3.1, 5.362, 13.023], [8.221, 0.775, 12.791], [-2.33, 3.891, 12.122], [6.042, 6.031, 12.699], [5.363, 2.81, 12.697], [4.284, -0.488, 13.37], [3.235, 2.112, 15.172], [1.139, 0.467, 13.365], [2.066, -2.301, 14.876], [1.014, 0.195, 16.756], [0.511, 3.479, 12.763], [4.283, -0.616, 16.761]], "held_atoms": [0, 1, 2, 3, 4, 5, 6, 7, 8, 9, 10, 11, 12, 13, 14, 15, 16, 17, 18, 19, 20, 21, 22, 23], "kicked_atoms": [49, 61], "direction_of_the_kick": [0, 0, 1], "moves_of_over_0.2_Å_by_the_end_of_the_trial_at_11.79_eV": {"W 48": [-0.13, -0.2, -0.11], "W 49": [3.43, -1.9, 11.55], "W 50": [-0.07, 0.61, 1.18], "W 54": [-0.1, -0.1, -0.22], "W 56": [0.13, 0.16, 0.04], "W 59": [0.14, 0.12, -0.25], "Cl 60": [-1.14, -0.27, -0.27], "Cl 61": [6.49, 0.1, 10.99], "Cl 62": [0.5, 0.99, 0.71], "Cl 63": [-0.94, 0.26, 0.35], "Cl 64": [0.64, -0.47, -0.29], "Cl 65": [-1.09, 1.18, -0.59], "Cl 66": [-1.45, 0.12, 2.34], "Cl 67": [-0.39, -0.94, 10.37], "Cl 68": [-1.01, 1.29, 1.93], "Cl 69": [1.46, -1.27, 3.79], "Cl 70": [-0.09, -1.3, -0.49], "Cl 71": [0.51, 0.74, -0.84]}}, "run_times": ["r²SCAN relaxation in VASP, 2 runs (72 atoms): 2,311 to 4,782 s each on 32 vCPUs (AMD EPYC).", "single point in VASP (r²SCAN), 7 runs (64 to 72 atoms): 546 to 4,603 s each on 32 vCPUs (AMD EPYC, Intel Xeon).", "single points of a free atom or molecule in VASP, in several spin states (r²SCAN), 4 runs (2 to 8 atoms): 171 to 604 s each on 16 vCPUs (AMD EPYC, Intel Xeon).", "a leg of a r²SCAN trajectory in VASP, 27 runs (72 atoms): 4,600 to 13,420 s each on 32 vCPUs (AMD EPYC, Intel Xeon).", "single points in VASP (r²SCAN, r²SCAN+rVV10, PBEsol, RPBE), 2 runs (70 to 72 atoms): 3,388 to 3,719 s each on 32 vCPUs (AMD EPYC).", "single points of a free atom or molecule in VASP, in several spin states (r²SCAN, r²SCAN+rVV10, PBEsol, RPBE) (2 atoms): 302 s on 16 vCPUs (AMD EPYC).", "r²SCAN single point in VASP, with Bader's charges by critic2 (72 atoms): 890 s on 32 vCPUs (AMD EPYC)."]}